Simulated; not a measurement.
{"formula": "Ca2MgSi2", "space_group": "P4/mbm", "property": "Bader charges", "method": {"name": "r²SCAN, with Bader's analysis of the density", "program": "our DFT code", "known_error": "In our tests on over 100 crystals, our DFT code's and VASP's mean charges of an element differed by 0.01 e in the median, and by about 0.3 e at most, in perchlorates, where our DFT code's match a calculation with all the electrons."}, "notes": ["A Bader charge is not an oxidation state: in a salt it's usually smaller, and in an alloy it also counts how the atoms share the space.", "Our own script averages the atoms' charges, and gives any maximum of the density on a bond between two like atoms of a non-metal or metalloid to those atoms.", "Electrons between the atoms, as in an electride, count as an atom's unless the density has a maximum there."], "caution": "The crystal's structure or ground state is in some doubt; see the notes after the results.", "values": {"mean_charges_e": {"Ca": 1.33, "Mg": 1.12, "Si": -1.89}, "mean_basin_volumes_Å3": {"Ca": 14.8, "Mg": 13.6, "Si": 37.1}}, "structure": {"cell": {"a": 7.238, "c": 4.483}, "sites": [["Ca", "4g", 0.1745, 0.6745, 0], ["Mg", "2b", 0, 0, 0.5], ["Si", "4h", 0.3835, 0.8835, 0.5]], "relaxed_in": "r²SCAN", "starting_structure": "a calculated one from the Alexandria database"}, "ground_state": {"method": "r²SCAN", "program": "our DFT code", "energy_above_hull_meV_per_atom": 87, "magnetic_order": "ferromagnetic"}, "notes_on_the_results": {"notes": ["The remaining notes are on the crystal's structure and ground state.", "DFT often gives a metal weak moments that the real one lacks, so this one's may not be real."]}, "run_times": {"this_property": ["Our DFT code, r²SCAN single point with Bader charges (10 atoms, 384 k-points, spin-polarised): 25 s on 16 vCPUs (Intel Xeon)."]}}